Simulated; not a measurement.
{"series": "Ta in place of Si at the dislocations of 4H-SiC", "what_changes": "the dislocation", "about": "These values are gathered from the members' own records, and the series may have further members that aren't given here. A pair of members is compared in the methods that have both. The methods disagree on it if two put it in opposite orders, each by more than any stated margin, and it's otherwise too close to tell if one is within that margin. Signs are counted likewise. A percentage is null where the mean size is within the margin. Agreement between methods doesn't show that they're right.", "quantities": [{"quantity": "the binding energy at the best place found, with the Fermi level at mid-gap unless a note says otherwise, in eV (positive for attraction)", "methods_and_checks": ["Plane-wave PAW DFT, on periodic arrays of dislocations 1 to 4 nm apart. r²SCAN relaxed the structures, and the other methods are single points. This kind of calculation missed its small check against measurements. In Si, r²SCAN binds neutral O 44% and neutral B 90% more strongly than measured, and neutral Au 53% more weakly, though measurements average over sites. A weaker check of sites, mostly against images of nitride alloys, passed with 9 of 10: in eight cases in GaN, AlN and diamond (four from one experiment) r²SCAN puts the solute on the observed side of the core, as its size alone would, and in GaN it picks the dislocation that gathers more Al, but not the one that gathers more Mg. Binding energies in other hosts, and the charge levels, are unchecked."], "members": [{"member": "basal 30° Shockley partial (C core)", "note": "Its charge is +1 at the core and +1 in the perfect crystal.", "r²SCAN": 0.79, "HSE06": 0.8, "dielectric-dependent r²SCAN hybrid": 0.8}, {"member": "basal 30° Shockley partial (Si core)", "note": "Its charge is +1 at the core and +1 in the perfect crystal.", "r²SCAN": 0.74, "HSE06": 0.75, "dielectric-dependent r²SCAN hybrid": 0.76}, {"member": "basal 90° Shockley partial (C core; double period)", "note": "Its charge is 0 at the core and +1 in the perfect crystal.", "r²SCAN": 1.28, "HSE06": 0.98, "dielectric-dependent r²SCAN hybrid": 1.21}, {"member": "basal 90° Shockley partial (C core; single period)", "note": "Its charge is 0 at the core and +1 in the perfect crystal.", "r²SCAN": 1.67, "HSE06": 1.38, "dielectric-dependent r²SCAN hybrid": 1.62}, {"member": "basal 90° Shockley partial (Si core; double period)", "note": "Its charge is +1 at the core and +1 in the perfect crystal.", "r²SCAN": 0.98, "HSE06": 0.95, "dielectric-dependent r²SCAN hybrid": 0.99}, {"member": "basal 90° Shockley partial (Si core; single period)", "note": "Its charge is +1 at the core and +1 in the perfect crystal.", "r²SCAN": 0.83, "HSE06": 0.82, "dielectric-dependent r²SCAN hybrid": 0.85}, {"member": "Frank partial of vacancy type (C core)", "note": "Its charge is +1 at the core and +1 in the perfect crystal.", "r²SCAN": 1.98, "HSE06": 1.96, "dielectric-dependent r²SCAN hybrid": 1.98}, {"member": "Frank partial of vacancy type (Si core)", "note": "Its charge is +1 at the core and +1 in the perfect crystal.", "r²SCAN": 1.26, "HSE06": 1.25, "dielectric-dependent r²SCAN hybrid": 1.28}, {"member": "threading edge (a-type) dislocation", "note": "Its charge is 0 at the core and +1 in the perfect crystal. In r²SCAN the clean cell would itself take up charge at that Fermi level, so the neutral line isn't the true reference there. Its record lists other doubts.", "r²SCAN": 3.55, "HSE06": 3.5, "dielectric-dependent r²SCAN hybrid": 3.58}], "agreement": {"margin": 0.03, "all methods": {"on_each_member's_sign": {"agree": 9, "disagree": 0}, "on_each_pair's_order": {"agree": 33, "disagree": 0, "too_close_to_tell": 3}}, "HSE06 against r²SCAN": {"on_each_member's_sign": {"agree": 9, "disagree": 0}, "on_each_pair's_order": {"agree": 33, "disagree": 0, "too_close_to_tell": 3}, "mean_difference": -0.0767, "mean_absolute_difference_as_percent_of_the_mean_size": 5.6, "mean_absolute_difference_in_changes_between_members_as_percent_of_their_mean_size": 13.3}, "dielectric-dependent r²SCAN hybrid against r²SCAN": {"on_each_member's_sign": {"agree": 9, "disagree": 0}, "on_each_pair's_order": {"agree": 35, "disagree": 0, "too_close_to_tell": 1}, "mean_difference": -0.00111, "mean_absolute_difference_as_percent_of_the_mean_size": 1.8, "mean_absolute_difference_in_changes_between_members_as_percent_of_their_mean_size": 3.9}}}]}